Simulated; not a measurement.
{"formula": "MgWO4", "space_group": "C2/c", "property": "band gap under pressure", "method": {"name": "r²SCAN+rVV10, from cells of slightly less and more volume with the shape and atoms relaxed, at 0 K", "program": "dft", "known_error": "In our tests of r²SCAN on nine mostly stiff crystals without moments, the gap's dE/d ln V was on average 1.0 eV from the measured one and its dE/dP 7 meV per GPa, though a soft crystal's error per GPa can be many times that."}, "notes": ["Its molecules, chains or layers are only weakly bound to one another, so the modulus, and any slope per GPa, is rough.", "The slopes leave out spin–orbit coupling, which can change them.", "The remaining notes are on the crystal's structure and ground state.", "In a wide-gap oxide of Ti, V, Nb, Ta, Mo or W, the gap in r²SCAN+rVV10 is typically 0 to 15% below the measured edge of absorption, by our tests."], "caution": "The crystal's structure or ground state is in some doubt; see the notes after the results.", "values": {"gap_slope_with_pressure_meV_per_GPa": -66.7, "gap_slope_with_log_volume_eV": 2.8, "least_direct_gap_slope_with_log_volume_eV": 2.8, "hydrostatic_bulk_modulus_GPa": 42.0}, "measured": ["Measured on MgWO4 (wolframite, P2/c): bulk modulus 160 GPa (powder, high-pressure x-ray diffraction).", "Measured on MgWO4 (wolframite, P2/c): pressure slope of the gap 13 meV/GPa (single crystal, direct gap, approximate slope, up to 10 GPa, optical absorption)."], "structure": {"cell": {"a": 6.27, "b": 12.001, "c": 4.829, "beta": 129.65}, "sites": [["Mg", "4e", 0, 0.0942, 0.25], ["W", "4e", 0, 0.5966, 0.25], ["O", "8f", 0.2202, 0.3173, 0.7383], ["O", "8f", 0.2396, 0.4587, 0.227]], "relaxed_in": "r²SCAN+rVV10", "starting_structure": "a calculated one from the Alexandria database"}, "ground_state": {"method": "r²SCAN+rVV10", "program": "dft", "energy_above_hull_meV_per_atom": 81, "band_gap_eV": 4.23, "band_gap_with_spin_orbit_eV": 4.21, "magnetic_order": "none"}, "notes_on_the_results": {"notes": ["With 2% less and more volume (steps of 0.02 in ln V), and the shape and atoms relaxed, the pressure changes by +0.93 and −0.75 GPa, which is a bulk modulus of 42.0 GPa. Each 1% of volume changes a by 0.01%, b by 0.90% and c by 0.07%, and the angles too.", "The r²SCAN+rVV10 gap changes by −57 meV when squeezed and by +55 meV when stretched, so dE/d ln V is 2.80 eV and dE/dP is −66.7 meV per GPa.", "The gap stays direct, so the least direct gap has nearly the same slope.", "The remaining notes are on the crystal's structure and ground state.", "The crystal lies 81 meV per atom above another structure of this formula, a measured one (COD 9013903) in space group P2/c."]}, "run_times": {"this_property": ["r²SCAN+rVV10 relaxation in a fixed cell, 7 runs (12 atoms, 252 k-points): from 7 s (1 step) to 26 s (4 steps) on 16 vCPUs (Intel Xeon), summing to 1.9 min.", "r²SCAN+rVV10 single point with band energies, 3 runs (12 atoms, 60 k-points): from 9 s (bands at 44 k-points) to 10 s (bands at 64 k-points) on 4 vCPUs (Intel Xeon), summing to 28 s.", "Together these used 32 vCPU-minutes."]}}